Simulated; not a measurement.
{"formula": "MnCo2Pt8", "space_group": "C2/m", "property": "magnetocrystalline anisotropy and orbital moments", "method": {"name": "r²SCAN with spin–orbit coupling, in the projected form, by second variation, summed by tetrahedra, without the spins' canting", "program": "dft", "known_error": "On 20 ferromagnetic metals in our tests, given their measured structures and orders, it had the measured easy direction for 16 and the anisotropy constant within a factor of two for 10, but another order can reverse its sign. r²SCAN has no unique form for spins that can tilt. On 60 random magnets with small cells, in the DFT code but with smearing, older PAW data and coarser k-meshes, the spin–orbit part in its multicollinear form, which we trust less, differed from the projected form's by a median of 21%, and had the other sign for 6."}, "notes": ["The anisotropy field is 2K/M, the magnetic hardness is √(K/μ₀M²), and the bound on the energy product is for a coercivity as large as that field.", "With so heavy an element, second variation can be a third off a self-consistent result.", "The anisotropy is for 0 K, and includes the dipolar energy. We haven't tested the orbital moments against measurements.", "An element's sites are numbered as they come in the structure.", "The remaining notes are on the crystal's structure and ground state.", "r²SCAN puts the magnetic metals Cr, Fe and Co too low in energy beside many of their compounds, so one that has been made can seem unstable, most of all where that element is among its competing phases.", "r²SCAN can give a metal moments that are too large, or that the real one lacks, and can choose the wrong order."], "values": {"anisotropy_constant_MJ_per_m3": 1.86, "anisotropy_energy_meV_per_magnetic_atom": 0.62, "easy_axis": "[0.38 0 1]", "hard_axis": "b", "direction_is_clear_of_the_k_point_error": true, "anisotropy_field_T": 6.0, "magnetic_hardness_parameter": 1.98, "bound_on_the_energy_product_kJ_per_m3": 119, "spin_magnetisation_T": 0.77, "orbital_moments_μB": {"spins along [0.38 0 1]": {"Mn": 0.04, "Co": 0.078, "Pt1": 0.053, "Pt2": 0.06, "Pt3": 0.054, "Pt4": 0.028}, "spins along [−0.55 0 1]": {"Mn": 0.027, "Co": 0.048, "Pt1": 0.04, "Pt2": 0.062, "Pt3": 0.053, "Pt4": 0.039}}}, "structure": {"cell": {"a": 13.999, "b": 3.889, "c": 6.125, "beta": 105.4}, "sites": [["Mn", "2a", 0, 0, 0], ["Co", "4i", 0.2728, 0, 0.3641], ["Pt", "4i", 0.0979, 0, 0.4544], ["Pt", "4i", 0.1816, 0, 0.9179], ["Pt", "4i", 0.3596, 0, 0.8071], ["Pt", "4i", 0.4521, 0, 0.2742]], "relaxed_in": "r²SCAN", "starting_structure": "a calculated one from the Alexandria database"}, "ground_state": {"method": "r²SCAN", "program": "dft", "energy_above_hull_meV_per_atom": 41, "magnetic_order": "ferromagnetic"}, "notes_on_the_results": {"notes": ["Spin–orbit coupling is added to the collinear state by second variation. In r²SCAN the spin moments within atomic spheres are Mn 4.07, Co 2.28, Pt1 0.28, Pt2 0.28, Pt3 0.32, Pt4 0.23 μB. The magnetic atoms are taken to be those of Mn and Co.", "The easiest direction is [0.38 0 1]. Spins along [−0.55 0 1] cost 0.62 meV per magnetic atom more, and along b, the hardest, 1.87. The barrier between the first two is K = 1.86 MJ/m³, to within about 0.10 from the k-points and how they are summed.", "In meV per magnetic atom, the energy along [−0.55 0 1] less that along [0.38 0 1] is made of +0.67 from spin–orbit coupling in second variation with smearing, −0.05 from removing the smearing and +0.00 from the dipolar fields between the atoms (without a sample's shape). Half the change in each element's spin–orbit energy is Mn +0.08, Co +0.27, Pt +0.31. That splits what two elements cause together equally between them, and would add up to the first part if second order were exact.", "Orbital moments are means over a site's atoms, projected on orthogonalised (Löwdin) atomic orbitals, in second variation, and positive where parallel to the atom's spin.", "The dipolar part is summed over the spin density of the run without spin–orbit coupling. It leaves out each atom's field on itself, taking an atom to be all the points that lie nearest to it.", "In its projected form, r²SCAN sees the spin density only along the direction that is being tested, so a tilt of the spins away from that direction has no exchange field. Symmetry lets the spins cant when they lie along some of these directions. The projected form leaves out the energy of that canting, which can exceed the whole anisotropy, and reverse its sign.", "The finest k-mesh has 7,290 points. The directions' energies are summed on it by tetrahedra, which have no smearing but converge more slowly with the k-mesh. The density, the spin and orbital moments and the elements' shares have a Gaussian smearing of 0.1 eV. The PAW data and the cutoff, of 627 eV, are the defaults of the DFT code."]}, "run_times": {"this_property": ["r²SCAN single point (11 atoms, 270 k-points, spin-polarised): 2.1 min on 8 vCPUs (Intel Xeon).", "NumPy and SciPy, dipolar sum over the spin density: 15 s on 8 vCPUs (Intel Xeon).", "r²SCAN single point with force-theorem magnetic anisotropy, continued from the converged state, 2 runs (11 atoms, 270 k-points, spin-polarised): 9.2 min (2,160-point k-mesh for the non-self-consistent bands) and 21 min (7,290-point k-mesh for the non-self-consistent bands) on 8 vCPUs (Intel Xeon).", "Together these used 4.3 vCPU-hours."]}}